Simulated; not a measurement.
{"formula": "CoTe6O13", "space_group": "P-1", "property": "magnetic ground state among collinear orders", "method": {"name": "r²SCAN+U (U = 2.3 eV on Co)", "program": "dft", "known_error": "On oxides and halides with a U in our tests, it told rightly whether a magnet has a net moment or is an antiferromagnet in 158 of 184, missed measured ordered moments by 0.3 μB on average, and gave an order to 10 of 11 that really have none. Its competing phases and elements may have used one too. Put on one zero, their energies agreed within 0.13 meV per atom in nine of ten, but about one magnetic run in fifty ended in another state."}, "notes": ["The moments are spins alone, and a site's is that within a sphere whose radius is about 0.4 of its atom's shortest bond.", "A label such as O1 counts that element's sites, in the structure's order.", "The values with spin–orbit coupling rest on a further run, with no atom moved and the spins started along c. All the others leave it out.", "The crystal's structure is within 0.1 Å of space group R-3.", "In our tests on oxides, the gap in r²SCAN with a U missed measured ones by 0.5 eV on average, and was about as often too wide as too narrow.", "With a U, an order of the d orbitals can distort a crystal far more than it really does."], "caution": "Some of these results are doubtful; see the notes after them.", "structure": {"cell": {"a": 8.655, "b": 8.704, "c": 8.712, "alpha": 71.67, "beta": 71.95, "gamma": 71.95}, "sites": [["Co", "2i", 0.2429, 0.2452, 0.2425], ["Te", "2i", 0.03, 0.9204, 0.3236], ["Te", "2i", 0.0779, 0.6768, 0.9721], ["Te", "2i", 0.1683, 0.4857, 0.5584], ["Te", "2i", 0.3252, 0.0276, 0.9213], ["Te", "2i", 0.4383, 0.836, 0.5118], ["Te", "2i", 0.4873, 0.5578, 0.1672], ["O", "2i", 0.0468, 0.3805, 0.1331], ["O", "2i", 0.1031, 0.422, 0.3972], ["O", "2i", 0.1117, 0.8754, 0.8018], ["O", "2i", 0.1257, 0.1981, 0.8873], ["O", "2i", 0.1372, 0.0432, 0.3803], ["O", "2i", 0.1975, 0.6992, 0.4466], ["O", "2i", 0.1985, 0.8859, 0.1252], ["O", "2i", 0.2988, 0.5544, 0.804], ["O", "2i", 0.3821, 0.1329, 0.0449], ["O", "2i", 0.3973, 0.1033, 0.4216], ["O", "2i", 0.4134, 0.4118, 0.4122], ["O", "2i", 0.4209, 0.3969, 0.1033], ["O", "2i", 0.448, 0.195, 0.6997]], "relaxed_in": "r²SCAN+U (U = 2.3 eV on Co)", "starting_structure": "a measured one from the Crystallography Open Database"}, "values": {"magnetic_order": "antiferromagnetic", "kind_of_order_is_decided_in_this_method": true, "net_moment_μB_per_formula_unit": 0.0, "site_moments_μB": {"Co": [2.62, -2.62], "O1": [0.03, -0.03]}, "with_spin_orbit": {"sizes_of_spin_moments_μB": {"Co": 2.62}}, "without_it_on_the_same_k_points": {"sizes_of_spin_moments_μB": {"Co": 2.62}}, "list_of_orders": [{"order": "the ground state's order (spins opposed in all of the Co–Co pairs at 6.55 Å, all at 6.59 Å, all at 6.62 Å and all at 6.79 Å)", "energy_meV_per_magnetic_atom": -3.5}, {"order": "spins opposed in none of the Co–Co pairs at 6.55 Å, none at 6.59 Å, none at 6.62 Å and all at 6.79 Å", "energy_meV_per_magnetic_atom": -2.6}, {"order": "spins opposed in all of the Co–Co pairs at 6.55 Å, all at 6.59 Å, none at 6.62 Å and all at 6.79 Å", "energy_meV_per_magnetic_atom": -2.5}, {"order": "spins opposed in all of the Co–Co pairs at 6.55 Å, none at 6.59 Å, all at 6.62 Å and none at 6.79 Å", "energy_meV_per_magnetic_atom": -2.4}, {"order": "parallel spins", "energy_meV_per_magnetic_atom": 0}]}, "ground_state": {"method": "r²SCAN+U", "program": "dft", "energy_above_hull_meV_per_atom": 6}, "notes_on_the_results": {"notes": ["By their coarse meshes of k-points, the list's energies can be several meV off.", "The crystal's relaxation began in space group R-3 with 40 atoms in the primitive cell, and didn't keep that symmetry.", "Spins are opposed in all of the Co–Co pairs at 6.55 Å and in all at 6.59 Å. The spins form alternating (010) layers, 3.9 to 4.1 Å apart.", "This is the lowest state found from 17 collinear starts. The list's distances and energies, per Co, are from rougher runs with fewer k-points, on the structure relaxed from parallel spins. With the full k-points, and relaxed only where that promised a gain, this state lies 3.4 meV per Co below parallel spins. Relaxing this order promised next to no gain, so its structure is the one to which the parallel start relaxed. The list leaves out further states, from −2.2 up.", "The electrons with a U may settle in several states, and this is the lowest that a search found in this cell. The orbitals with a U have less symmetry than the starting structure, and the atoms were free to follow. A run that starts from free atoms' orbitals, with high parallel spins, ends instead in a metal. Before DFT's relaxation, which may have begun from a structure that a learned potential had relaxed, that lies 46 meV per atom above the lowest state that a search of the orbitals finds."]}}